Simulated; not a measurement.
{"formula": "ScPd5Al", "space_group": "P4/mmm", "property": "orbital make-up of the electronic states", "method": {"name": "r²SCAN, with Löwdin's projections of the states", "program": "our DFT code", "known_error": "In our tests on 61 crystals, our DFT code and VASP agreed within 0.05 eV on a centre and 1 point on a share nine times in ten, but another choice of orbitals often changes a share by 10 to 60% of itself, and typically moves a centre by 0.1 eV, or by 0.3 for an early metal's d and 0.7 for a metal's p."}, "notes": ["Our DFT code projects the states on free atoms' orbitals, made orthogonal by Löwdin's method, and our own script averages over energy, so counts and shares are approximate.", "A shell's centre is the mean energy of the middle 80% of its filled states, over all its element's atoms, and its marks are the means around their 10% and 90% points. Its count includes its share of the bonds, so a formally empty shell has one too.", "Energies are from the Fermi level, and states are counted down to −12 eV, or −17 for Sc 3d and Al 3p. A shell may have gaps between its marks, so its centre is a mean and needn't be a level. Weight in a distant band can pull a mark far out, and the centre too.", "Densities of states are of both spins, and are converged to about 5%, except beside narrow peaks and in dips. Those at the Fermi level are averaged over about 0.1 eV, so beside a steep edge they take in its tail.", "The rest of the states lies in shells that aren't named, such as most elements' outer s, or in no orbital, as between the atoms. Most metals' empty p shells aren't projected on, so their neighbours' counts and shares take in part of that weight.", "The d shell of Sc is wide enough to take in part of the neighbours' states, so its weight in the filled states and at the Fermi level can be too high."], "values": {"filled_shells": {"Sc 3d": {"electrons_per_atom": 1.7, "centre_eV": -2.43, "lower_mark_eV": -4.3, "upper_mark_eV": -0.4}, "Pd 4d": {"electrons_per_atom": 9.4, "centre_eV": -2.69, "lower_mark_eV": -4.3, "upper_mark_eV": -1.0}, "Al 3p": {"electrons_per_atom": 2.1, "centre_eV": -3.02, "lower_mark_eV": -5.1, "upper_mark_eV": -0.4}}, "states_at_the_fermi_level_per_eV_per_atom": 0.34, "mean_states_per_eV_per_atom_in_ranges_from_the_fermi_level": {"−1.5 to 0 eV": 0.99, "−0.3 to 0 eV": 0.45, "0 to 0.3 eV": 0.27, "0 to 1.5 eV": 0.17}, "shares_at_the_fermi_level_percent": {"Pd 4d": 28, "Sc 3d": 23, "Al 3p": 17, "the rest": 32}, "states_at_the_fermi_level_per_eV_per_atom_of_its_element": {"Sc 3d": 0.54, "Pd 4d": 0.13, "Al 3p": 0.4}}, "structure": {"cell": {"a": 4.015, "c": 6.909}, "sites": [["Sc", "1a", 0, 0, 0], ["Pd", "1c", 0.5, 0.5, 0], ["Pd", "4i", 0, 0.5, 0.2857], ["Al", "1d", 0.5, 0.5, 0.5]], "relaxed_in": "r²SCAN", "starting_structure": "a calculated one from the Alexandria database"}, "ground_state": {"method": "r²SCAN", "program": "our DFT code", "energy_above_hull_meV_per_atom": 73, "magnetic_order": "none"}, "notes_on_the_results": {"notes": ["Within 1.5 eV of the Fermi level the density of states, per eV and atom and averaged over about 0.1 eV, is highest (1.96) at the lower end of that range. Within 1.5 eV of the Fermi level it is lowest (0.085) at +1.30 eV."]}, "run_times": {"this_property": ["Our DFT code, r²SCAN single point with density of states (7 atoms, 405 k-points, 2,560-point k-mesh for the density of states): 25 s on 4 vCPUs (AMD EPYC)."]}}